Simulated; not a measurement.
{"formula": "CuB2S4O16", "space_group": "P-1", "property": "a calculation that gave no result", "of": {"calculation": "magnetocrystalline anisotropy", "settings": {"functional": "r2SCAN", "self-consistent": false}}, "method": {"name": "magnetocrystalline anisotropy, for the crystal as relaxed in r²SCAN", "program": "dft"}, "notes": ["The remaining notes are on the crystal's structure and ground state.", "r²SCAN can choose the wrong magnetic order, or give one to a crystal that really has none."], "caution": "The crystal's structure or ground state is in some doubt; see the notes after the results.", "structure": {"cell": {"a": 5.309, "b": 7.207, "c": 7.932, "alpha": 73.2, "beta": 70.86, "gamma": 85.66}, "sites": [["Cu", "1a", 0, 0, 0], ["B", "2i", 0.0985, 0.2752, 0.4644], ["S", "2i", 0.0918, 0.4208, 0.7501], ["S", "2i", 0.2815, 0.9918, 0.2945], ["O", "2i", 0.0909, 0.0721, 0.1967], ["O", "2i", 0.0818, 0.7349, 0.1046], ["O", "2i", 0.1076, 0.4229, 0.2923], ["O", "2i", 0.1795, 0.7942, 0.4336], ["O", "2i", 0.215, 0.3554, 0.5731], ["O", "2i", 0.282, 0.1203, 0.4174], ["O", "2i", 0.299, 0.4906, 0.7921], ["O", "2i", 0.4522, 0.033, 0.8125]], "relaxed_in": "r²SCAN", "starting_structure": "a measured one from the Crystallography Open Database"}, "ground_state": {"method": "r²SCAN", "program": "dft", "energy_above_hull_meV_per_atom": 0, "magnetic_order": "ferromagnetic", "kind_of_order_is_decided_in_this_method": false}, "notes_on_the_results": {"notes": ["The anisotropy is not settled, since second variation couldn't be solved, and self-consistent runs alone aren't made for an order of so low a symmetry. The finest k-mesh has 45 points, with a smearing of 0.05 eV.", "The remaining notes are on the crystal's structure and ground state.", "The magnetic order is undecided, since the lowest states are too close to rank with confidence.", "Without a U, the gap in r²SCAN of a compound with moments on an open d shell can be several times too narrow."]}, "run_times": {"this_calculation": ["r²SCAN single point with force-theorem magnetic anisotropy, stopped by an error (23 atoms, 45 k-points, spin-polarised): 35 s on 16 vCPUs (AMD EPYC).", "r²SCAN single point (23 atoms, 45 k-points, spin-polarised): 18 s on 16 vCPUs (AMD EPYC).", "pymatgen, Ewald sums of magnetic dipoles: 1 s on 4 vCPUs (AMD EPYC).", "Together these used 14 vCPU-minutes."]}}